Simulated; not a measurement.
{"formula": "K3NaCd2F9", "space_group": "P-3m1", "property": "Bader charges", "method": {"name": "r²SCAN, with Bader's analysis of the density", "program": "our DFT code", "known_error": "In our tests on over 100 crystals, our DFT code's and VASP's mean charges of an element differed by 0.01 e in the median, and by about 0.3 e at most, in perchlorates, where our DFT code's match a calculation with all the electrons."}, "notes": ["A Bader charge is not an oxidation state: in a salt it's usually smaller, and in an alloy it also counts how the atoms share the space.", "Our own script averages the atoms' charges, and gives any maximum of the density on a bond between two like atoms of a non-metal or metalloid to those atoms.", "Electrons between the atoms, as in an electride, count as an atom's unless the density has a maximum there.", "The remaining notes are on the crystal's structure and ground state.", "Without a U, r²SCAN can turn an insulating oxide or halide with moments into a metal.", "r²SCAN can give a metal moments that are too large, or that the real one lacks, and can choose the wrong order."], "caution": "The crystal's structure or ground state is in some doubt; see the notes after the results.", "values": {"mean_charges_e": {"K": 0.91, "Na": 0.9, "Cd": 1.57, "F": -0.75}, "mean_basin_volumes_Å3": {"K": 20.7, "Na": 7.2, "Cd": 12.8, "F": 16.3}}, "structure": {"cell": {"a": 6.089, "c": 7.518}, "sites": [["K", "1a", 0, 0, 0], ["K", "2d", "1/3", "2/3", 0.3594], ["Na", "1b", 0, 0, 0.5], ["Cd", "2d", "1/3", "2/3", 0.8318], ["F", "3e", 0.5, 0, 0], ["F", "6i", 0.1678, 0.8322, 0.6718]], "relaxed_in": "r²SCAN", "starting_structure": "a calculated one from the Alexandria database"}, "ground_state": {"method": "r²SCAN", "program": "our DFT code", "energy_above_hull_meV_per_atom": 18, "magnetic_order": "ferromagnetic", "kind_of_order_is_decided_in_this_method": false}, "notes_on_the_results": {"notes": ["The remaining notes are on the crystal's structure and ground state.", "The magnetic order is undecided, since a rougher run with opposed spins, which are slight within the atomic spheres, ended near or below parallel spins and wasn't followed up.", "The ground state's Fermi level lies about 0.2 eV below a gap of about 5.0 eV, with 1 hole between them for every 15 atoms."]}, "run_times": {"this_property": ["Our DFT code, r²SCAN single point with Bader charges (15 atoms, 448 k-points, spin-polarised): 37 s on 16 vCPUs (Intel Xeon)."]}}